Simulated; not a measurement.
{"formula": "CaGe(PO4)2", "space_group": "C2/c", "property": "elastic stiffness", "method": {"name": "r²SCAN, from the stresses under strains of about 1% with the atoms relaxed, at 0 K", "program": "dft", "known_error": "In our tests of r²SCAN on semiconductors and insulators without moments, the bulk modulus was typically 6% from the measured one (167 crystals), and the shear modulus 4%, mostly too high (57)."}, "notes": ["The constants are the independent ones, in Voigt's notation, with x along a and y in the plane of a and b.", "The first three moduli are a polycrystal's, as Hill's means of Reuss's and Voigt's bounds, and they give the sound speeds and the Debye temperature. The hydrostatic bulk modulus is a single crystal's, in the limit of zero pressure. The minimum conductivity is Cahill's estimate of what vibrations alone would carry in the same solid fully disordered, at high temperature, and isn't the crystal's.", "An elastically stable crystal can still have unstable vibrations.", "The remaining notes are on the crystal's structure and ground state.", "The gap in r²SCAN is typically 20 to 30% too narrow, by our tests."], "structure": {"cell": {"a": 15.698, "b": 5.082, "c": 7.781, "beta": 116.88}, "sites": [["Ca", "4e", 0, 0.6701, 0.25], ["Ge", "4c", 0.25, 0.25, 0], ["P", "8f", 0.1423, 0.2364, 0.256], ["O", "8f", 0.0444, 0.2777, 0.0925], ["O", "8f", 0.1432, 0.0296, 0.8577], ["O", "8f", 0.1611, 0.4659, 0.4027], ["O", "8f", 0.2258, 0.2289, 0.2067]], "relaxed_in": "r²SCAN", "starting_structure": "a measured one from the Crystallography Open Database"}, "values": {"bulk_modulus_GPa": 92.1, "shear_modulus_GPa": 61.9, "young_modulus_GPa": 152, "poisson_ratio": 0.23, "elastically_stable": true, "elastic_constants_GPa": {"C11": 110, "C12": 52.1, "C13": 35.0, "C22": 275, "C23": 92.6, "C33": 174, "C44": 85.6, "C55": 50.5, "C66": 61.5, "C15": 7.5, "C25": -1.2, "C35": -3.3, "C46": 8.1}, "density_g_per_cm3": 3.63, "hydrostatic_bulk_modulus_GPa": 82.1, "bulk_modulus_bounds_GPa": [82.1, 102], "shear_modulus_bounds_GPa": [59.1, 64.8], "universal_anisotropy_index": 0.73, "bulk_over_shear_modulus": 1.49, "young_moduli_along_x_y_z_GPa": [96.6, 215, 140], "linear_compressibilities_along_x_y_z_per_TPa": [7.52, 0.96, 3.7], "longitudinal_sound_speed_km_per_s": 6.94, "transverse_sound_speed_km_per_s": 4.13, "mean_sound_speed_km_per_s": 4.57, "debye_temperature_K": 603, "minimum_lattice_thermal_conductivity_W_per_m_K": 1.7}, "ground_state": {"method": "r²SCAN", "program": "dft", "energy_above_hull_meV_per_atom": 0, "magnetic_order": "none"}, "run_times": {"this_property": ["r²SCAN relaxation in a fixed cell for the elastic constants, 9 runs (24 atoms, 64 k-points): from 27 s (2 steps) to 85 s (6 steps) on 4 vCPUs (Intel Xeon), summing to 9.2 min."]}}